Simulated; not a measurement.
{"formula": "CsZnTiOF5", "space_group": "Imma", "property": "spin–orbit splittings at the band edges", "method": {"name": "r²SCAN with spin–orbit coupling", "program": "dft", "known_error": "In our tests on 11 semiconductors with no atom heavier than tellurium, r²SCAN's split-off energies were typically 5% under the measured ones (in Carrier and Wei, arXiv:cond-mat/0403409), while its gaps are usually too narrow, and its spin splittings have had only one test against measurement (Sakano et al., arXiv:1205.3005)."}, "notes": ["The bands, and so the gap, were made self-consistent with spin–orbit coupling, with no atom moved.", "The crystal has an inversion, which with time reversal keeps every level twofold, so no band's spins are split.", "Coordinates of k are in the reciprocal axes of the conventional cell.", "The remaining notes are on the crystal's structure and ground state.", "In a wide-gap oxide of Ti, V, Nb, Ta, Mo or W, the gap in r²SCAN is typically 0 to 15% below the measured edge of absorption, by our tests."], "values": {"r²SCAN_gap_without_the_coupling_eV": 3.65, "r²SCAN_gap_with_the_coupling_eV": 3.64, "valence_top_at": "zone-boundary point k = (0, 0, 1)", "conduction_bottom_at": "zone-boundary point k = (0, 0, 1)", "valence_spin_splitting_meV": 0, "valence_spin_splitting_coefficient_α_eV_Å": 0, "conduction_spin_splitting_meV": 0, "conduction_spin_splitting_coefficient_α_eV_Å": 0}, "structure": {"cell": {"a": 7.232, "b": 7.329, "c": 10.487}, "sites": [["Cs", "4e", 0, 0.25, 0.6168], ["Zn", "4a", 0, 0, 0], ["Ti", "4c", 0.25, 0.25, 0.25], ["O", "4e", 0, 0.25, 0.29], ["F", "4e", 0, 0.25, 0.929], ["F", "16j", 0.2099, 0.0625, 0.1234]], "relaxed_in": "r²SCAN", "starting_structure": "a calculated one from the Materials Project"}, "ground_state": {"method": "r²SCAN", "program": "dft", "energy_above_hull_meV_per_atom": 22, "magnetic_order": "none"}, "notes_on_the_results": {"notes": ["Without the coupling, neither edge is a threefold level that lies clear of the other bands, so no split-off energy is given."]}, "run_times": {"this_property": ["r²SCAN+SOC single point with band energies (18 atoms, 48 k-points, with a search for the band edges over many further k-points): 20 s on 16 vCPUs (Intel Xeon)."]}}